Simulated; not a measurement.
{"property": "adsorption energy", "adsorbate": "CO2", "adsorbate_name": "carbon dioxide", "adsorbate_formula": "CO2", "surface": "bare bixbyite Y₂O₃(111)", "series": ["Adsorption of oxidants on bare bixbyite Y₂O₃(111), changing the oxidant", "Adsorption of CO2 on bare oxides, changing the oxide", "Adsorption of CO2 on bixbyite Y₂O₃(111), changing how the surface is ended"], "definition": "The energy of the slab with one adsorbate, less those of the relaxed clean slab and the free adsorbate, so that a negative one means binding. It has no zero-point, thermal or spin–orbit term.", "method": "Plane-wave PAW DFT, with a dipole correction and Gaussian smearing of 0.01 eV, extrapolated to none. r²SCAN+rVV10 relaxed the slabs at a cutoff of 570 eV with the Γ point. rev-vdW-DF2, RPBE-D3, HSE06-D3 and ωB97M-V are self-consistent single points on those structures, at 510 eV (570 for ωB97M-V). D3 is the dftd3 library's, with zero damping for RPBE and Becke–Johnson damping for HSE06. The free adsorbate is in a box, at Γ. The DFT code's cutoffs are the middle of a smooth edge, and its single points have its search for lower electronic states. The slab's runs have no spin, and that with the adsorbate was tested for a magnetic state.", "slab": "The slab was cut from the bulk crystal, with 3 trilayers, of which the lowest is held. Its back is bare and relaxed. Its cell has 72 O and 48 Y, and one adsorbate on one side, which is 0.52 per nm².", "search": "The learned potential PET-MAD with D3 proposed poses from 80 starts and 24 further moves. DFT took a few steps in 9 trials, and went on to relax 3. The search was for the whole molecule, and didn't look for its reactions, whose products may lie much lower. Starts were put in contact, so a barrier may lie between the gas and a structure here.", "known_errors": "Against 25 measured energies of small molecules on bare MgO, TiO₂ and ZnO, r²SCAN+rVV10 passed our check. It missed them by 0.12 eV on average (20% of their mean), always binding too strongly, and changes between like cases by 0.08 eV (23%). The other methods' errors in the energies were 9% in rev-vdW-DF2, 17% in RPBE-D3, 24% in HSE06-D3 and 19% in ωB97M-V. In 76 adsorptions of molecules on silicon and, less often, its oxide and nitride, mostly weak ones, the mean differences from our values corrected to CCSD(T) were 8% (0.05 eV) for r²SCAN+rVV10, 10% for rev-vdW-DF2, 12% for ωB97M-V, 15% for RPBE-D3 and 17% for HSE06-D3. In 70 random cases, two searches that were at least as thorough as this one differed by over 0.05 eV in five (by up to 1.2 eV, or about 50%), and in a sixth only one of them found a minimum with the molecule whole. So a lower structure is missed in a few per cent or more. In 25 cases, 1.3 to 2 times the area moved the energy by 0.02 eV on average (1%), and 0.19 at most. In 27 cases on nine crystalline faces, a slab half as thick again moved it by 0.01 eV on average (1%) and 0.08 at most, but on rutile TiO₂(110) the thickness moved it by up to 0.3 eV (12%).", "adsorption_energy_eV": {"r²SCAN+rVV10": -1.71, "rev-vdW-DF2": -1.44, "RPBE-D3": -1.06, "HSE06-D3": -1.8, "ωB97M-V": -1.75}, "agreement": "The 5 functionals agree on the sign. They span 0.74 eV, or 43% of r²SCAN+rVV10's value.", "log10_of_the_desorption_rate_per_s": {"about": "Only an estimate, which takes the binding energy for the barrier. Its prefactor of 1e16 per second is assumed, and could be off by two or three powers of ten. Each 0.1 eV of error in the energy is about another, and r²SCAN+rVV10 mostly binds too strongly, so the true rate is probably higher, and may lie outside the range. A reaction may come first.", "150 °C": {"r²SCAN+rVV10": -4, "range_over_the_functionals": [-5, 3]}, "300 °C": {"r²SCAN+rVV10": 1, "range_over_the_functionals": [0, 7]}}, "in_r²SCAN+rVV10": {"geometry": {"about": "A bond here is a distance within 0.4 Å of the sum of two covalent radii, or 0.3 Å with H.", "binding": "2 of its O are each bonded to 1 Y of the surface; its C is bonded to 1 O and 2 Y of the surface.", "bonds_to_the_surface": {"adsorbate O (which had bonds to 1 C) to surface Y (which had bonds to 5 O)": {"ang": [2.36, 2.37], "bond_index_ICOBI": [0.34, 0.34]}, "adsorbate C (which had bonds to 2 O) to surface O (which had bonds to 3 Y)": {"ang": [1.37], "bond_index_ICOBI": [0.99]}, "adsorbate C (which had bonds to 2 O) to surface Y (which had bonds to 5 O)": {"ang": [2.66, 2.69], "bond_index_ICOBI": [0.05, 0.04]}}, "height_of_its_lowest_C_over_the_outermost_O_ang": 0.81, "its_most_changed_bonds_free_and_adsorbed_ang": {"C–O": [[1.16, 1.261], [1.16, 1.257]]}, "angles_free_and_adsorbed_deg": {"at its bonded C": [[180.0], [128.2]]}, "largest_move_in_the_slab_but_for_H_ang": {"O": 0.25}, "shortest_distance_to_its_periodic_images_ang": 12.72}, "parts_of_the_energy_eV": {"straining_the_slab": 0.9, "straining_the_adsorbate": 2.56, "joining_the_two_in_those_shapes": -5.17}, "rVV10's_term_within_the_whole_eV": -0.18, "bader_charges_e": {"net_on_the_adsorbate's_atoms": -0.31, "at_its_closest_bonds_before_and_after": {"adsorbate O (which had bonds to 1 C)": [-1.17, -1.29], "surface O (which had bonds to 3 Y)": [-1.46, -1.33], "adsorbate C (which had bonds to 2 O)": [2.34, 2.28], "surface Y (which had bonds to 5 O)": [2.19, 2.21]}}, "dipole_of_the_free_adsorbate_debye": 0.0, "shift_of_the_vacuum_level_on_adsorption_eV": 0.5, "vibrations": {"about": "Harmonic and unscaled. The slab is fixed but for atoms bonded to the adsorbate (unless 6.5 or more times as heavy as their partner), so some modes are partly the slab's. The zero-point change is with all of it fixed. The adsorbed list has only modes with over 12% of their kinetic energy on the adsorbate. Modes against the surface are rough, and those under 100 cm⁻¹ aren't listed.", "free_per_cm": [2416, 1361, 668, 668], "adsorbed_per_cm": [1632, 1285, 974, 851, 699, 687, 329, 304, 279, 268, 182, 174, 168, 134, 102], "change_of_zero_point_energy_on_adsorption_eV": 0.06}, "other_relaxed_structures": [{"binding": "2 of its O are each bonded to 1 Y of the surface; its C is bonded to 1 O and 2 Y of the surface.", "closest_bonds": ["adsorbate O (which had bonds to 1 C) to surface Y (which had bonds to 5 O), 2.28 Å", "adsorbate O (which had bonds to 1 C) to surface Y (which had bonds to 6 O), 2.50 Å"], "energy_from_the_same_zero_eV": -1.51}, {"binding": "1 of its O is bonded to 3 Y of the surface; its C is bonded to 1 O and 2 Y of the surface; 1 of its O is bonded to 1 Y of the surface. Within the slab 2 Y–O bonds opened.", "closest_bonds": ["adsorbate O (which had bonds to 1 C) to surface Y (which had bonds to 6 O), 2.31 Å", "adsorbate C (which had bonds to 2 O) to surface O (which had bonds to 3 Y), 1.28 Å"], "energy_from_the_same_zero_eV": -1.51}], "structure": {"about": "In Å, from the slab's nearest atom, with z along the outward normal.", "cell_ang": [[14.966, 0.0, 0.0], [-7.483, 12.961, 0.0], [0.0, 0.0, 25.0]], "adsorbate": ["O -1.74 0.53 1.29", "C -0.87 -0.34 1.00", "O -0.81 -1.54 1.40"], "nearest_atoms_of_the_slab": ["O 0.00 0.00 0.00", "Y -0.19 -2.25 -0.76", "Y -1.96 1.01 -1.02", "O -2.32 -1.23 -1.23", "O 1.77 -3.13 -0.30", "Y 1.62 1.45 -0.86", "O -3.75 2.17 -1.22", "O -0.40 2.48 -1.56", "O -0.63 -4.26 -1.44", "O 3.19 0.07 -0.14"]}}, "orbital_levels_from_the_vacuum_eV": {"about": "A thin slab's edges differ from a thick crystal's, and may be those of either face. An empty level within 1.2 eV of the vacuum is left out.", "r²SCAN+rVV10": {"clean_slab_over_the_whole_zone": {"highest_filled": -5.7, "lowest_empty": -2.19}, "free_adsorbate": {"highest_filled": -9.39}, "with_the_adsorbate_on_the_mesh": {"highest_filled": -6.2, "lowest_empty": -2.65, "shares_of_those_on_the_adsorbate": [0.0, 0.01]}}, "HSE06": {"clean_slab_over_the_whole_zone": {"highest_filled": -6.37, "lowest_empty": -1.99}, "free_adsorbate": {"highest_filled": -10.29}, "with_the_adsorbate_on_the_mesh": {"highest_filled": -6.88, "lowest_empty": -2.46, "shares_of_those_on_the_adsorbate": [0.0, 0.0]}}}, "runs_below": "They are those on the slab with its adsorbate, and any that ran out of memory. The references' had like inputs, and are left out with their warnings. The first steps were stopped after six on purpose, which the DFT code can call a failure.", "run_times": ["search for poses with the learned potential PET-MAD-S 1.6.0 and D3 (123 atoms): 848 s on 16 vCPUs (Intel Xeon).", "r²SCAN+rVV10 first steps from several poses in the DFT code, 3 runs (123 atoms): 92 to 953 s each on 8 vCPUs (AMD EPYC, Intel Xeon).", "r²SCAN+rVV10 relaxation, 2 runs (123 atoms): 75 to 158 s each on 8 vCPUs (AMD EPYC, Intel Xeon).", "r²SCAN+rVV10 forces at displaced structures, for vibrations, in the DFT code (123 atoms): 1,364 s on 8 vCPUs (AMD EPYC).", "run in the DFT code that needed more memory, 4 runs: 195 to 1,952 s each on 8 vCPUs (AMD EPYC, Intel Xeon).", "r²SCAN+rVV10 single point, 3 runs (123 atoms): 110 to 383 s each on 16 vCPUs (AMD EPYC, Intel Xeon).", "rev-vdW-DF2 and RPBE single points (123 atoms): 52 s on 8 vCPUs (AMD EPYC).", "HSE06 single point (123 atoms): 1,742 s on 8 vCPUs (Intel Xeon).", "ωB97M-V single point (123 atoms): 1,869 s on 16 vCPUs (Intel Xeon)."]}